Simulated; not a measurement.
{"series": "Groups on a site of S, in monolayer MoS₂ under 2% biaxial tension", "what_changes": "what is put in", "about": "These values are gathered from the members' own records, and the series may have further members that aren't given here. A pair of members is compared in the methods that have both. The methods disagree on it if two put it in opposite orders, each by more than any stated margin, and it's otherwise too close to tell if one is within that margin. Signs are counted likewise. A percentage is null where the mean size is within the margin. Agreement between methods doesn't show that they're right.", "quantities": [{"quantity": "the neutral defect's formation energy, with every element from its own phase, in eV", "methods_and_checks": ["Plane-wave DFT, of single defects or pairs in free-standing monolayers, in cells of 72 to 252 sites at Γ, with no spin–orbit coupling. Each charge's lowest shape and spin was searched for, and charged cells are corrected to a lone defect. HSE06, r²SCAN+rVV10 and rev-vdW-DF2 are relaxed on their own lattices. The screened hybrid, whose exact exchange follows the sheet's screening, is a single point on HSE06's structure. X_Y is X on a site of Y, v a vacancy, ad an adatom and i an interstitial. The levels missed their lab check, by about 15% of the gap against 12 that were measured on substrates, and ordered those no better than chance. HSE06's type of doping was right in 24 of 26 cases. No formation energy was checked against a measurement."], "members": [{"member": "CH_S", "note": "In r²SCAN+rVV10 and rev-vdW-DF2 a carrier spreads over the cell, unlike in HSE06.", "HSE06": 2.94, "r²SCAN+rVV10": 2.73, "rev-vdW-DF2": 2.71}, {"member": "NH_S", "HSE06": 0.47, "r²SCAN+rVV10": 0.27, "rev-vdW-DF2": 0.31}, {"member": "OH_S", "note": "The defect overlaps its images, so this value depends on the cell's size. In r²SCAN+rVV10 it moves by +0.15 eV from Γ to the zone's boundary. In r²SCAN+rVV10 and rev-vdW-DF2 a carrier spreads over the cell, unlike in HSE06.", "HSE06": -0.18, "r²SCAN+rVV10": -0.5, "rev-vdW-DF2": -0.36}, {"member": "O₂_S", "HSE06": -1.11, "r²SCAN+rVV10": -1.66, "rev-vdW-DF2": -1.72}], "agreement": {"margin": 0.1, "all methods": {"on_each_member's_sign": {"agree": 4, "disagree": 0}, "on_each_pair's_order": {"agree": 6, "disagree": 0}}, "r²SCAN+rVV10 against HSE06": {"on_each_member's_sign": {"agree": 4, "disagree": 0}, "on_each_pair's_order": {"agree": 6, "disagree": 0}, "mean_difference": -0.32, "mean_absolute_difference_as_percent_of_the_mean_size": 27.2, "mean_absolute_difference_in_changes_between_members_as_percent_of_their_mean_size": 9.1}, "rev-vdW-DF2 against HSE06": {"on_each_member's_sign": {"agree": 4, "disagree": 0}, "on_each_pair's_order": {"agree": 6, "disagree": 0}, "mean_difference": -0.295, "mean_absolute_difference_as_percent_of_the_mean_size": 25.1, "mean_absolute_difference_in_changes_between_members_as_percent_of_their_mean_size": 10.9}}}]}